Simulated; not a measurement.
{"series": "Ions by the loss of Br from WCl₃₋ₙBrₙ, in the gas", "what_changes": "the number of Cl ligands that Br replaces, n", "about": "These values are gathered from the members' own records, and the series may have further members that aren't given here. A pair of members is compared in the methods that have both. The methods disagree on it if two put it in opposite orders, each by more than any stated margin, and it's otherwise too close to tell if one is within that margin. Signs are counted likewise. A percentage is null where the mean size is within the margin. Agreement between methods doesn't show that they're right.", "quantities": [{"quantity": "the threshold at 0 K of dissociative attachment, with the electron on what is lost, in eV", "methods_and_checks": ["A threshold is the least energy that an electron has to bring for the parts at rest, with no barrier or resonance calculated, and a negative one means that the step gives out energy. Single points in PySCF, in a triple-zeta basis with diffuse functions (quadruple zeta for CCSD(T)), on ωB97X-D3(BJ) structures, with a shared spin–orbit shift and, unless the value is vertical, zero-point energy. A member may never have been made. Each ion has the lowest form that any start reached. Other isomers weren't searched for, and may lie lower. Thresholds of attachment aren't checked against measurements."], "members": [{"member": "e⁻ + WCl2Br → WCl2 + Br⁻", "note": "The triplet of WCl2 lies too close to its quintet to be sure of its spin.", "ωB97M-V": 0.51, "PBE0-D3(BJ)": 0.56, "r²SCAN-D4": 0.58, "B2GP-PLYP-D3(BJ)": 0.69, "CCSD(T)": 0.49}, {"member": "e⁻ + WClBr2 → WClBr + Br⁻", "note": "The triplet of WClBr lies too close to its quintet to be sure of its spin.", "ωB97M-V": 0.5, "PBE0-D3(BJ)": 0.56, "r²SCAN-D4": 0.57, "B2GP-PLYP-D3(BJ)": 0.69, "CCSD(T)": 0.48}, {"member": "e⁻ + WBr3 → WBr2 + Br⁻", "ωB97M-V": 0.49, "PBE0-D3(BJ)": 0.55, "r²SCAN-D4": 0.57, "B2GP-PLYP-D3(BJ)": 0.69, "CCSD(T)": 0.47}], "agreement": {"margin": 0.05, "all methods": {"on_each_member's_sign": {"agree": 3, "disagree": 0}, "on_each_pair's_order": {"agree": 0, "disagree": 0, "too_close_to_tell": 3}}, "PBE0-D3(BJ) against ωB97M-V": {"on_each_member's_sign": {"agree": 3, "disagree": 0}, "on_each_pair's_order": {"agree": 0, "disagree": 0, "too_close_to_tell": 3}, "mean_difference": 0.0567, "mean_absolute_difference_as_percent_of_the_mean_size": 11.3, "mean_absolute_difference_in_changes_between_members_as_percent_of_their_mean_size": null}, "r²SCAN-D4 against ωB97M-V": {"on_each_member's_sign": {"agree": 3, "disagree": 0}, "on_each_pair's_order": {"agree": 0, "disagree": 0, "too_close_to_tell": 3}, "mean_difference": 0.0733, "mean_absolute_difference_as_percent_of_the_mean_size": 14.7, "mean_absolute_difference_in_changes_between_members_as_percent_of_their_mean_size": null}, "B2GP-PLYP-D3(BJ) against ωB97M-V": {"on_each_member's_sign": {"agree": 3, "disagree": 0}, "on_each_pair's_order": {"agree": 0, "disagree": 0, "too_close_to_tell": 3}, "mean_difference": 0.19, "mean_absolute_difference_as_percent_of_the_mean_size": 38.0, "mean_absolute_difference_in_changes_between_members_as_percent_of_their_mean_size": null}, "CCSD(T) against ωB97M-V": {"on_each_member's_sign": {"agree": 3, "disagree": 0}, "on_each_pair's_order": {"agree": 0, "disagree": 0, "too_close_to_tell": 3}, "mean_difference": -0.02, "mean_absolute_difference_as_percent_of_the_mean_size": 4.0, "mean_absolute_difference_in_changes_between_members_as_percent_of_their_mean_size": null}}}, {"quantity": "the threshold at 0 K of dissociative ionisation, in eV", "methods_and_checks": ["A threshold is the least energy that an electron has to bring for the parts at rest, with no barrier or resonance calculated, and a negative one means that the step gives out energy. Single points in PySCF, in a triple-zeta basis with diffuse functions (quadruple zeta for CCSD(T)), on ωB97X-D3(BJ) structures, with a shared spin–orbit shift and, unless the value is vertical, zero-point energy. A member may never have been made. Each ion has the lowest form that any start reached. Other isomers weren't searched for, and may lie lower. The check that follows covers only the members that are marked as within it. On 16 measured thresholds of dissociative ionisation (of halomethanes, three hydrides and three carbonyls), ωB97M-V is off by a mean of 0.25 eV (2.1%), which passes the limit of 3% that was set beforehand, as do its trends."], "members": [{"member": "e⁻ + WCl2Br → WCl2⁺ + Br + 2 e⁻", "ωB97M-V": 11.78, "PBE0-D3(BJ)": 11.84, "r²SCAN-D4": 11.83, "B2GP-PLYP-D3(BJ)": 11.83, "CCSD(T)": 11.73}, {"member": "e⁻ + WClBr2 → WClBr⁺ + Br + 2 e⁻", "ωB97M-V": 11.72, "PBE0-D3(BJ)": 11.75, "r²SCAN-D4": 11.73, "B2GP-PLYP-D3(BJ)": 11.75, "CCSD(T)": 11.65}, {"member": "e⁻ + WBr3 → WBr2⁺ + Br + 2 e⁻", "ωB97M-V": 11.66, "PBE0-D3(BJ)": 11.67, "r²SCAN-D4": 11.65, "B2GP-PLYP-D3(BJ)": 11.67, "CCSD(T)": 11.57}], "agreement": {"margin": 0.05, "all methods": {"on_each_member's_sign": {"agree": 3, "disagree": 0}, "on_each_pair's_order": {"agree": 3, "disagree": 0}}, "PBE0-D3(BJ) against ωB97M-V": {"on_each_member's_sign": {"agree": 3, "disagree": 0}, "on_each_pair's_order": {"agree": 3, "disagree": 0}, "mean_difference": 0.0333, "mean_absolute_difference_as_percent_of_the_mean_size": 0.3, "mean_absolute_difference_in_changes_between_members_as_percent_of_their_mean_size": 41.7}, "r²SCAN-D4 against ωB97M-V": {"on_each_member's_sign": {"agree": 3, "disagree": 0}, "on_each_pair's_order": {"agree": 3, "disagree": 0}, "mean_difference": 0.0167, "mean_absolute_difference_as_percent_of_the_mean_size": 0.2, "mean_absolute_difference_in_changes_between_members_as_percent_of_their_mean_size": 50.0}, "B2GP-PLYP-D3(BJ) against ωB97M-V": {"on_each_member's_sign": {"agree": 3, "disagree": 0}, "on_each_pair's_order": {"agree": 3, "disagree": 0}, "mean_difference": 0.03, "mean_absolute_difference_as_percent_of_the_mean_size": 0.3, "mean_absolute_difference_in_changes_between_members_as_percent_of_their_mean_size": 33.3}, "CCSD(T) against ωB97M-V": {"on_each_member's_sign": {"agree": 3, "disagree": 0}, "on_each_pair's_order": {"agree": 3, "disagree": 0}, "mean_difference": -0.07, "mean_absolute_difference_as_percent_of_the_mean_size": 0.6, "mean_absolute_difference_in_changes_between_members_as_percent_of_their_mean_size": 33.3}}}, {"quantity": "the threshold at 0 K of dissociative attachment, with the electron on what remains, in eV", "methods_and_checks": ["A threshold is the least energy that an electron has to bring for the parts at rest, with no barrier or resonance calculated, and a negative one means that the step gives out energy. Single points in PySCF, in a triple-zeta basis with diffuse functions (quadruple zeta for CCSD(T)), on ωB97X-D3(BJ) structures, with a shared spin–orbit shift and, unless the value is vertical, zero-point energy. A member may never have been made. Each ion has the lowest form that any start reached. Other isomers weren't searched for, and may lie lower. Thresholds of attachment aren't checked against measurements."], "members": [{"member": "e⁻ + WCl2Br → WCl2⁻ + Br", "note": "The methods disagree on the spin of WCl2⁻: the sextet is lower in PBE0-D3(BJ) and r²SCAN-D4, by up to 0.41 eV. The relaxed WCl2⁻ is taken as the quartet in every method. The spin–orbit shift, which is only rough for a transition metal's ions, is 0.37 eV for this value.", "ωB97M-V": 1.6, "PBE0-D3(BJ)": 2.04, "r²SCAN-D4": 2.26, "B2GP-PLYP-D3(BJ)": 1.89, "CCSD(T)": 1.68}, {"member": "e⁻ + WClBr2 → WClBr⁻ + Br", "note": "The quartet of WClBr⁻ lies too close to its sextet to be sure of its spin.", "ωB97M-V": 1.85, "PBE0-D3(BJ)": 1.88, "r²SCAN-D4": 2.01, "B2GP-PLYP-D3(BJ)": 2.07, "CCSD(T)": 1.77}, {"member": "e⁻ + WBr3 → WBr2⁻ + Br", "note": "The quartet of WBr2⁻ lies too close to its sextet to be sure of its spin.", "ωB97M-V": 1.72, "PBE0-D3(BJ)": 1.76, "r²SCAN-D4": 1.89, "B2GP-PLYP-D3(BJ)": 1.97, "CCSD(T)": 1.64}], "agreement": {"margin": 0.05, "all methods": {"on_each_member's_sign": {"agree": 3, "disagree": 0}, "on_each_pair's_order": {"agree": 1, "disagree": 2}}, "PBE0-D3(BJ) against ωB97M-V": {"on_each_member's_sign": {"agree": 3, "disagree": 0}, "on_each_pair's_order": {"agree": 1, "disagree": 2}, "mean_difference": 0.17, "mean_absolute_difference_as_percent_of_the_mean_size": 9.9, "mean_absolute_difference_in_changes_between_members_as_percent_of_their_mean_size": 164.0}, "r²SCAN-D4 against ωB97M-V": {"on_each_member's_sign": {"agree": 3, "disagree": 0}, "on_each_pair's_order": {"agree": 1, "disagree": 2}, "mean_difference": 0.33, "mean_absolute_difference_as_percent_of_the_mean_size": 19.1, "mean_absolute_difference_in_changes_between_members_as_percent_of_their_mean_size": 200.0}, "B2GP-PLYP-D3(BJ) against ωB97M-V": {"on_each_member's_sign": {"agree": 3, "disagree": 0}, "on_each_pair's_order": {"agree": 3, "disagree": 0}, "mean_difference": 0.253, "mean_absolute_difference_as_percent_of_the_mean_size": 14.7, "mean_absolute_difference_in_changes_between_members_as_percent_of_their_mean_size": 28.0}, "CCSD(T) against ωB97M-V": {"on_each_member's_sign": {"agree": 3, "disagree": 0}, "on_each_pair's_order": {"agree": 2, "disagree": 0, "too_close_to_tell": 1}, "mean_difference": -0.0267, "mean_absolute_difference_as_percent_of_the_mean_size": 4.6, "mean_absolute_difference_in_changes_between_members_as_percent_of_their_mean_size": 64.0}}}]}